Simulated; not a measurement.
{"formula": "Zr(SO4)2", "space_group": "Pnma", "property": "lattice thermal conductivity", "of": {"temperature_K": 300}, "method": {"name": "the phonons' Boltzmann equation with three-phonon, four-phonon and isotope scattering, and wave-like tunnelling between branches, on forces from r²SCAN", "program": "The DFT code, and phono3py 4.13, with our own scripts for the force constants, the four-phonon rates and the isotopes' scattering", "known_error": "In our test of r²SCAN near 300 K on 44 crystals that are bonded in three dimensions, it lay typically 13% above single crystals' measured values and 50% above polycrystals', and one in ten was off by a factor of 2. Our first tests had four-phonon rates from the quartic constants alone. With this record's method, on r²SCAN's or r²SCAN+rVV10's forces from the DFT code, 68 crystals' conductivities near 300 K lay a median of 12% above their measured values, and missed them by a factor of 1.3 on average. Most of those have no molecular ion."}, "notes": ["The crystal is taken as perfectly ordered, and any mixing of its elements on one kind of site, as in a solid solution, would usually lower the conductivity, and greatly if their masses differ widely.", "The conductivity is a mean over directions, for the perfect lattice as it is at 0 K, whether or not that survives to this temperature.", "The force constants were fitted to the forces in 36 randomly displaced supercells, with Born charges found by perturbation theory with r²SCAN.", "The strongest bonds set the cubic forces' share, which says little of a loosely held atom.", "The carriers' medians are weighted by the heat that each mode carries, and that of the free path needn't be the product of the other two. These medians follow whichever modes still carry the heat, so more scattering can raise them.", "Branches are counted from the lowest at each wavevector.", "The phonons' mesh has 105 wavevectors, and a listed mode's share of the heat is that of all its equivalent wavevectors together. The modes nearest Γ also stand for the longer waves that the mesh misses, so their shares, and those of the lowest frequencies, depend on the mesh. The four-phonon rates are sampled at random, so the lifetime and share of a mode that is scattered mostly that way can be far off.", "Tunnelling between branches is in the conductivity, and is left out of the shares of the heat and of the medians.", "The grains' walls are taken to scatter every phonon. The values by axis within one grain have the bulk crystal's tunnelling.", "An element's sites are numbered in the order in which the structure lists them.", "Wavevectors q are in the reciprocal axes of the conventional cell.", "The remaining notes are on the crystal's structure and ground state.", "The gap in r²SCAN is typically 20 to 30% too narrow, by our tests."], "structure": {"cell": {"a": 8.628, "b": 5.472, "c": 10.974}, "sites": [["Zr", "4c", 0.2448, 0.25, 0.1038], ["S", "4c", 0.1469, 0.25, 0.4075], ["S", "4c", 0.4989, 0.25, 0.6553], ["O", "4c", 0.0693, 0.25, 0.9675], ["O", "4c", 0.1081, 0.25, 0.747], ["O", "4c", 0.2613, 0.25, 0.3081], ["O", "4c", 0.4879, 0.25, 0.1428], ["O", "8d", 0.1052, 0.5334, 0.1622], ["O", "8d", 0.1672, 0.0297, 0.4825]], "relaxed_in": "r²SCAN", "starting_structure": "a calculated one from the Materials Project"}, "values": {"conductivity_W_per_m_K": 1.5, "conductivity_by_axis_W_per_m_K": {"a": 1.4, "b": 1.9, "c": 1.1}, "isotopically_pure_conductivity_W_per_m_K": 1.5, "conductivity_in_100_nm_grains_W_per_m_K": 1.4, "conductivity_by_axis_within_one_100_nm_grain_W_per_m_K": {"a": 1.3, "b": 1.7, "c": 1.1}, "frequency_below_which_heat_is_carried_in_100_nm_grains_cm-1": {"50%": 92, "90%": 312}, "percent_of_heat_by_the_lowest_three_branches_in_100_nm_grains": 37, "lattice_thermal_diffusivity_mm2_per_s": 0.67, "isochoric_heat_capacity_MJ_per_m3_K": 2.22, "heat_carriers": {"median_free_path_nm": 3.1, "median_speed_km_per_s": 2.2, "median_lifetime_ps": 1.5, "percent_of_heat_capacity_that_carries_half_the_heat": 1.8}, "frequency_below_which_heat_is_carried_cm-1": {"50%": 76, "90%": 290}, "percent_of_heat_by_frequency_cm-1": {"0 to 50": 33, "50 to 100": 25, "100 to 150": 14, "150 to 200": 9, "200 to 250": 6, "250 to 300": 4, "300 to 350": 3, "350 to 400": 0, "400 to 450": 2, "over 450": 5}, "percent_of_heat_by_branch": {"1": 11, "2": 22, "3": 10, "4": 1, "5": 4, "6": 2, "7 to 132": 49}, "modes_that_carry_the_most_heat": [{"branch": 2, "at": "q = (0, 1/7, 0)", "equivalent_wavevectors": 2, "frequency_cm-1": 29, "speed_km_per_s": 3.4, "lifetime_ps": 18, "percent_of_heat": 5.5}, {"branch": 3, "at": "q = (0, 1/7, 0)", "equivalent_wavevectors": 2, "frequency_cm-1": 54, "speed_km_per_s": 5.7, "lifetime_ps": 5.8, "percent_of_heat": 5.2}, {"branch": 2, "at": "q = (1/5, 0, 0)", "equivalent_wavevectors": 2, "frequency_cm-1": 31, "speed_km_per_s": 3.7, "lifetime_ps": 12, "percent_of_heat": 3.9}, {"branch": 2, "at": "q = (1/5, 1/7, 0)", "equivalent_wavevectors": 4, "frequency_cm-1": 41, "speed_km_per_s": 3.3, "lifetime_ps": 7.5, "percent_of_heat": 3.6}, {"branch": 3, "at": "q = (1/5, 0, 0)", "equivalent_wavevectors": 2, "frequency_cm-1": 45, "speed_km_per_s": 5.0, "lifetime_ps": 5.5, "percent_of_heat": 3.1}, {"branch": 2, "at": "q = (0, 0, 1/3)", "equivalent_wavevectors": 2, "frequency_cm-1": 39, "speed_km_per_s": 3.7, "lifetime_ps": 5.7, "percent_of_heat": 2.8}, {"branch": 2, "at": "q = (0, 1/7, 1/3)", "equivalent_wavevectors": 4, "frequency_cm-1": 45, "speed_km_per_s": 3.1, "lifetime_ps": 4.7, "percent_of_heat": 2.3}, {"branch": 2, "at": "q = (1/5, 1/7, 1/3)", "equivalent_wavevectors": 8, "frequency_cm-1": 54, "speed_km_per_s": 3.2, "lifetime_ps": 2.4, "percent_of_heat": 2.1}], "heat_capacity_weighted_anharmonic_linewidth_percent_of_frequency": 3.2, "cubic_forces_at_classical_thermal_displacements_percent_of_harmonic": 13, "four_phonon_percent_of_heat_carrying_phonons_scattering": 22, "tunnelling_percent_of_conductivity": 33}, "ground_state": {"method": "r²SCAN", "program": "dft", "energy_above_hull_meV_per_atom": 0, "magnetic_order": "none"}, "notes_on_the_results": {"notes": ["The isotopes' scattering is by Tamura's formula, with each atom's density of modes from our own sum over 7,575 wavevectors, in place of phono3py's widths.", "The four-phonon rates are our own sum of the golden rule. Beside the quartic constants, their amplitude has the cubic ones in second order, which cancel much of the quartic term where stiff bonds swing.", "Resonances, which the three-phonon rates already count, are subtracted from the four-phonon ones, and a rate that then falls below zero is set to zero.", "The mean conductivity may not be converged, since in the relaxation-time approximation it changes by 11% between a coarser mesh of phonons and this one.", "The conductivity along c may not be converged, since the mesh of phonons has no more wavevectors along c than the coarser one that checks it.", "The value along a is rough, since in the relaxation-time approximation it changes by 21% between a coarser mesh of phonons and this one.", "The conductivity would be 26% higher without four-phonon scattering, and unchanged in the relaxation-time approximation.", "Our own correction for the longest sound waves, which phono3py's mesh samples poorly, gives 10% of the conductivity.", "Tunnelling isn't calculated again for the mean values without four-phonon scattering, with one isotope of each element and in grains, but is held at 0.49 W/(m K).", "By the fitted force constants, the lowest optical mode at Γ is 47 cm⁻¹, moving the atoms mostly along b, with 61% of its kinetic energy on O (39% on O6 and 11% on O2), 25% on Zr and 14% on S; and the lowest mode of the waves that double the cell, at q = (0, 0, 1/2), is 38 cm⁻¹, moving the atoms mostly along b, with 52% of its kinetic energy on O (28% on O6), 29% on Zr and 19% on S (12% on S1). Under 40 cm⁻¹ the fit can be off by tens of cm⁻¹, and can hide a weak instability.", "A separate calculation of its harmonic spectrum, by frozen waves, found no imaginary mode at its own wavevectors."]}, "run_times": {"this_property": ["Drawing of randomly displaced supercells: 4 s on 4 vCPUs (AMD EPYC).", "r²SCAN single point, 40 runs: from 11 s (132 atoms, 2 k-points) to 50 s (220 atoms, 4 k-points) on 16 vCPUs (AMD EPYC), summing to 17 min.", "r²SCAN DFPT permittivity and Born charges with their ground state (44 atoms, 24 k-points, further k-points of its own for the field's response): 27 s on 16 vCPUs (AMD EPYC).", "phono3py and our own script, phonon Boltzmann transport with three-phonon scattering and randomly sampled four-phonon processes, after a fit of force constants to given forces (44 atoms, 105 three-phonon q-points): 21 min on 16 vCPUs (AMD EPYC).", "Together these used 10 vCPU-hours."]}}